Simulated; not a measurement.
{"formula": "Na4CuPu3S8", "space_group": "R-3m", "property": "electric field gradients and quadrupole couplings", "method": {"name": "r²SCAN", "program": "dft", "known_error": "In our tests on 74 crystals, none a known magnet or with a U, 83 quadrupole couplings lay typically 10% from the measured ones, but small ones can be far off, and in four salts with nearly degenerate d orbitals Fe's Mössbauer splittings were mostly 1.6 to 3 times too large."}, "notes": ["The gradients are for atoms at rest. Vzz is the tensor's principal value of largest size. A coupling is the size of eQVzz/h, for the isotope's tabulated quadrupole moment Q (Stone, IAEA, INDC(NDS)-0833, 2021). A site's number counts its element's sites in the structure's order.", "Spin–orbit coupling is left out, which can move the gradients at and beside Pu. In our tests it moved some heavy elements' by next to nothing, and Bi's in Bi₂Se₃ by over half.", "The gradients are those of the magnetic state, whose order, uneven filling of the orbitals or slight distortion can give a site a gradient or an asymmetry that the structure's symmetry forbids. Where it makes a site's atoms differ, the largest is given. An NQR line leaves out the hyperfine field of that order, which would split it.", "The remaining notes are on the crystal's structure and ground state.", "A partly filled 5f shell has several states in r²SCAN, and a calculation can end in one that is up to 0.1 eV per atom above the lowest, with another gap and another ranking of the magnetic orders.", "r²SCAN puts the filled 5f levels of plutonium too high and the empty ones too low, which can close a gap, and then makes its magnetic order unreliable.", "r²SCAN can give a metal moments that are too large, or that the real one lacks, and can choose the wrong order."], "caution": "The crystal's structure or ground state is in some doubt; see the notes after the results.", "structure": {"cell": {"a": 7.902, "c": 19.728}, "sites": [["Na", "3a", 0, 0, 0], ["Na", "9e", 0.5, 0, 0], ["Cu", "3b", 0, 0, 0.5], ["Pu", "9d", 0.5, 0, 0.5], ["S", "6c", 0, 0, 0.2456], ["S", "18h", 0.1629, 0.8371, 0.5736]], "relaxed_in": "r²SCAN", "starting_structure": "a calculated one from the Alexandria database"}, "values": {"sites": {"Na1": {"Vzz_1e21_V_per_m2": -0.24, "asymmetry": 0.0, "isotope": "23Na", "quadrupole_coupling_size_MHz": 0.609, "highest_NQR_line_MHz": 0.304}, "Na2": {"Vzz_1e21_V_per_m2": -0.22, "asymmetry": 0.67, "isotope": "23Na", "quadrupole_coupling_size_MHz": 0.545, "highest_NQR_line_MHz": 0.292}, "Cu": {"Vzz_1e21_V_per_m2": 0.48, "asymmetry": 0.0, "Vzz_axis": "along c", "isotope": "63Cu", "quadrupole_coupling_size_MHz": 2.57, "highest_NQR_line_MHz": 1.29}, "Pu": {"Vzz_1e21_V_per_m2": null}, "S1": {"Vzz_1e21_V_per_m2": -0.66, "asymmetry": 0.0, "isotope": "33S", "quadrupole_coupling_size_MHz": 1.11, "highest_NQR_line_MHz": 0.553}, "S2": {"Vzz_1e21_V_per_m2": 2.85, "asymmetry": 0.04, "isotope": "33S", "quadrupole_coupling_size_MHz": 4.78, "highest_NQR_line_MHz": 2.39}}}, "ground_state": {"method": "r²SCAN", "program": "dft", "energy_above_hull_meV_per_atom": 72, "magnetic_order": "ferromagnetic", "kind_of_order_is_decided_in_this_method": false}, "notes_on_the_results": {"notes": ["In 10²¹ V/m², Vzz comes out as +15.2 (asymmetry 0.21) at Pu. That isn't given as a value, since the f shell may be partly filled, and this calculation can't be relied on for which of its orbitals are filled.", "By Löwdin's projections, Cu's d orbitals hold 9.70 electrons, and dxy + dx²−y² − (dxz + dyz)/2 − dz² is 0.00, with z along the axis of Vzz. These counts move charge from anions to cations, so they compare only between sites with like neighbours, and to about 0.03 electron. A positive imbalance makes Vzz more positive, but uneven p orbitals, which aren't counted, often outweigh it.", "At Na1, Na2, S1 and S2, a coarser mesh of k-points may change the gradient by up to a quarter, or by 0.04 × 10²¹ V/m² where it is small.", "The remaining notes are on the crystal's structure and ground state.", "The ground state's moments on plutonium are the spins alone, without the orbital moments that spin–orbit coupling brings. The real moments on plutonium, and their order, may be quite different, or they may vanish.", "The magnetic order is undecided, since the lowest states are too close to rank with confidence."]}, "run_times": {"this_property": ["r²SCAN single point with electric field gradients, 2 runs (16 atoms, spin-polarised): 2.1 min (320 k-points) and 3.5 min (8×8×8 k-mesh) on 16 vCPUs.", "r²SCAN single point (16 atoms, 784 k-points, spin-polarised): 3.2 min on 16 vCPUs (Intel Xeon).", "Together these used 2.4 vCPU-hours."]}}